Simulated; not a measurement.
{"formula": "La2Pa2O7", "space_group": "Fd-3m", "property": "effective masses", "method": {"name": "r²SCAN without spin–orbit coupling or phonons, as the bare bands' conductivity masses, averaged over each edge's carriers at 300 K", "program": "The DFT code and BoltzTraP2 26.3.1"}, "notes": ["The distance to the next band is the least at one k-point, among the states within 0.1 eV of the edge.", "In reality an actinide's 5f bands are much changed by spin–orbit coupling and by correlation, which are left out, so the figures for any edge that is made of them are only a rough guide.", "The remaining notes are on the crystal's structure and ground state.", "Few compounds of Pa have been made, so a missing competing phase is likelier than usual.", "The ground state's two gaps alone don't show whether spin–orbit coupling has inverted the bands.", "Where empty 5f levels set the gap, that in r²SCAN can be far narrower than a hybrid functional's, and we haven't tested it against measurement.", "With spin–orbit coupling a gap in r²SCAN is usually too narrow, unless the bands are inverted, so it needn't be nearer the real one than the gap without."], "caution": "Some of these results are doubtful; see the notes after them.", "structure": {"origin_choice": 2, "cell": {"a": 11.115}, "sites": [["La", "16c", 0, 0, 0], ["Pa", "16d", 0.5, 0.5, 0.5], ["O", "8a", 0.125, 0.125, 0.125], ["O", "48f", 0.4001, 0.125, 0.125]], "relaxed_in": "r²SCAN", "starting_structure": "a calculated one from the Alexandria database"}, "values": {"electron_mass_mₑ": 23, "electron_density_of_states_mass_mₑ": 36, "effective_density_of_conduction_states_at_300_K_per_cm3": 5.4e+21, "conduction_bottom_at": "L", "distance_to_the_next_conduction_band_eV": 0.0, "hole_mass_mₑ": 2.2, "hole_density_of_states_mass_mₑ": 2.1, "effective_density_of_valence_states_at_300_K_per_cm3": 7.7e+19, "valence_top_at": "Γ", "distance_to_the_next_valence_band_eV": 0.53}, "ground_state": {"method": "r²SCAN", "program": "dft", "energy_above_hull_meV_per_atom": 0, "magnetic_order": "none"}, "notes_on_the_results": {"notes": ["The conduction band comes within 0.02 eV of its bottom at Γ too.", "Two bands meet at the conduction bottom, to within 5 meV.", "The gap of these bands, 0.43 eV, is well under HSE06's with spin–orbit coupling, 0.81, so their edges may be other states than the real ones, or have other shapes."], "on_the_method": {"known_error": "We have no test on bands as narrow as its electrons', whose masses depend strongly on the functional, and whose real carriers often hop as small polarons."}}, "run_times": {"this_property": ["r²SCAN single point with band energies (22 atoms, 4×4×4 k-mesh, bands at 16 k-points): 28 s on 4 vCPUs (Intel Xeon).", "r²SCAN single point with band energies, 3 runs (22 atoms, 4×4×4 k-mesh): from 14 s (bands at 84 k-points) to 22 s (bands at 320 k-points) on 16 vCPUs, summing to 56 s.", "BoltzTraP2, band interpolation and Boltzmann transport (22 atoms, 15 bands, 68 irreducible k-points): 5 s on 4 vCPUs (AMD EPYC).", "Together these used 17 vCPU-minutes."]}}